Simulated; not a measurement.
{"formula": "Mg8Pd2Cu", "space_group": "C2/m", "property": "optical response and colour of a metal", "method": {"name": "r²SCAN", "program": "dft", "known_error": "In our tests on 21 metals, its reflectance near 633 nm missed the measured one by 4 percentage points in the median, but by 19 to 28 in copper, TiN and AuAl₂, and in an earlier test by 38 in VN."}, "notes": ["The spectrum is that of independent particles, without local fields or spin–orbit coupling. The free electrons' damping isn't calculated, but taken as 0.1 eV. The transitions between bands are smeared by 0.1 eV, and their lifetimes, which would smooth peaks and dips, are left out.", "A reflectance is a flat surface's at normal incidence, and the colour is that of its mirror reflection in daylight. They and ε are means over polarisations. The film is free-standing and has that mean ε, and the sunlight is AM1.5G. The sphere is far smaller than the wavelength, and a value for a range is a mean over photon energy.", "The lowest plasmon is taken as the first energy at which ε₁ rises through zero with an ε₂ under 2, or under 5 if that zero is sharp. The strongest peak of energy loss can lie far higher. Over 8 eV ε₁ often grazes zero, so the plasmon can be many eV wide, and another zero could have counted. Its energy hasn't been tested against measurement."], "structure": {"cell": {"a": 15.199, "b": 4.543, "c": 6.362, "beta": 110.93}, "sites": [["Mg", "4i", 0.1041, 0, 0.4423], ["Mg", "4i", 0.1647, 0, 0.938], ["Mg", "4i", 0.3097, 0, 0.7294], ["Mg", "4i", 0.4774, 0, 0.2294], ["Pd", "4i", 0.317, 0, 0.3168], ["Cu", "2a", 0, 0, 0]], "relaxed_in": "r²SCAN", "starting_structure": "a calculated one from the Alexandria database"}, "values": {"unscreened_plasma_energy_of_free_electrons_eV": 6.33, "least_unscreened_plasma_energy_over_polarisations_eV": 5.63, "polarisation_of_plasmon_and_onset": "in the direction in which the crystal conducts best", "lowest_plasmon_eV": 11.23, "interband_onset_eV": null, "reflectance_percent": {"450 nm": 69, "550 nm": 79, "633 nm": 80, "650 nm": 80}, "permittivity_at_633_nm": {"ε1": -20, "ε2": 13}, "interband_ε2": {"0.5 eV": 111, "0.75 eV": 56, "1 eV": 34, "1.25 eV": 25, "1.5 eV": 18, "2 eV": 12, "3 eV": 6.4, "5 eV": 2.1}, "plasmonic_quality_−ε1/ε2_at_633_nm": 1.5, "colour_CIELAB": {"L*": 91, "a*": -2, "b*": 6, "C*": 6}, "sunlight_absorbed_by_an_opaque_piece_percent": 20, "daylight_through_a_10_nm_film_percent": 30, "width_of_hyperbolic_range_eV": 0.0, "absorption_of_a_small_sphere_in_water_um2_per_um3": {"400 to 700 nm": 17, "700 to 1350 nm": 2.5}, "mean_interband_ε2_from_800_to_2500_nm": 42}, "ground_state": {"method": "r²SCAN", "program": "dft", "energy_above_hull_meV_per_atom": 42, "magnetic_order": "none"}, "notes_on_the_results": {"notes": ["The free electrons' plasma energy is 6.33 eV (6.7 at 11° from c, 6.6 along b and 5.6 at 32° from a). The plasmon is given for light polarised in the direction in which the crystal conducts best. With the transitions between bands, the lowest plasmon lies at 11.23 eV, where that polarisation's ε₁ rises through zero and ε₂, with the free electrons' part, is 0.77.", "For light polarised in the direction in which the crystal conducts best, the ε₂ of the transitions between bands is already over 1 at 0.3 eV, the lowest energy that is looked at, so no onset is given. A clear window, in which it stays under 1 just above the plasmon, is looked for only where the plasmon lies under 5 eV.", "At 633 nm, depending on the polarisation, the reflectance runs from 78 to 83%, a contrast of 6 points by the unrounded values.", "The absorption of a small sphere of it in water has no strong, clear peak between 0.5 and 5 eV, but rises to 238 μm² per μm³ by 5 eV. The sphere's plasmon needs ε₁ near −3.5 and a small ε₂."]}, "run_times": {"this_property": ["r²SCAN single point with independent-particle optics (11 atoms, 320 k-points, 80-point k-mesh for the optics, 140 bands, k·p interpolation between the k-points): 34 s on 16 vCPUs (AMD EPYC)."]}}